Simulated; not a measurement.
{"formula": "CrFeIr2", "space_group": "Pmmm", "property": "orbital make-up of the electronic states", "method": {"name": "r²SCAN, with Löwdin's projections of the states", "program": "our DFT code", "known_error": "In our tests on 61 crystals, our DFT code and VASP agreed within 0.05 eV on a centre and 1 point on a share nine times in ten, but another choice of orbitals often changes a share by 10 to 60% of itself, and typically moves a centre by 0.1 eV, or by 0.3 for an early metal's d and 0.7 for a metal's p."}, "notes": ["Our DFT code projects the states on free atoms' orbitals, made orthogonal by Löwdin's method, and our own script averages over energy, so counts and shares are approximate.", "A shell's centre is the mean energy of the middle 80% of its filled states, over all its element's atoms, and its marks are the means around their 10% and 90% points. Its count includes its share of the bonds, so a formally empty shell has one too.", "Energies are from the Fermi level, and states are counted down to −12 eV, or −17 for Cr 3d. A shell may have gaps between its marks, so its centre is a mean and needn't be a level. Weight in a distant band can pull a mark far out, and the centre too.", "Densities of states are of both spins, and are converged to about 5%, except beside narrow peaks and in dips. Those at the Fermi level are averaged over about 0.1 eV, so beside a steep edge they take in its tail.", "The rest of the states lies in shells that aren't named, such as most elements' outer s, or in no orbital, as between the atoms. Most metals' empty p shells aren't projected on, so their neighbours' counts and shares take in part of that weight.", "These states are calculated without spin–orbit coupling, which would split Ir 5d.", "The remaining notes are on the crystal's structure and ground state.", "r²SCAN can give a metal moments that are too large, or that the real one lacks, and can choose the wrong order."], "structure": {"cell": {"a": 2.724, "b": 3.603, "c": 5.445}, "sites": [["Cr", "1a", 0, 0, 0], ["Fe", "1c", 0, 0, 0.5], ["Ir", "2t", 0.5, 0.5, 0.2536]], "relaxed_in": "r²SCAN", "starting_structure": "a calculated one from the Alexandria database"}, "values": {"filled_shells": {"Cr 3d": {"electrons_per_atom": 5.0, "centre_eV": -2.36, "lower_mark_eV": -5.2, "upper_mark_eV": -0.6}, "Fe 3d": {"electrons_per_atom": 6.5, "centre_eV": -3.8, "lower_mark_eV": -5.8, "upper_mark_eV": -1.2}, "Ir 5d": {"electrons_per_atom": 8.0, "centre_eV": -3.5, "lower_mark_eV": -5.9, "upper_mark_eV": -1.0}}, "states_at_the_fermi_level_per_eV_per_atom": 0.47, "mean_states_per_eV_per_atom_in_ranges_from_the_fermi_level": {"−1.5 to 0 eV": 0.98, "−0.3 to 0 eV": 0.49, "0 to 0.3 eV": 0.49, "0 to 1.5 eV": 1.06}, "shares_at_the_fermi_level_percent": {"Ir 5d": 48, "Fe 3d": 21, "Cr 3d": 21, "the rest": 11}, "states_at_the_fermi_level_per_eV_per_atom_of_its_element": {"Cr 3d": 0.38, "Fe 3d": 0.4, "Ir 5d": 0.45}}, "ground_state": {"method": "r²SCAN", "program": "our DFT code", "energy_above_hull_meV_per_atom": 0, "magnetic_order": "antiferromagnetic"}, "notes_on_the_results": {"notes": ["Within 1.5 eV of the Fermi level the density of states, per eV and atom and averaged over about 0.1 eV, is highest (1.76) at +1.10 eV. It stays above half of that from +0.58 to +1.43 eV. Within 1.5 eV of the Fermi level it is lowest (0.46) at +0.15 eV."]}, "run_times": {"this_property": ["Our DFT code, r²SCAN single point with density of states (8 atoms, 490 k-points, 2,592-point k-mesh for the density of states, spin-polarised): 19 s on 16 vCPUs (AMD EPYC)."]}}